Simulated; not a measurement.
{"formula": "Y2Ir4ZnSi3", "space_group": "P-4m2", "property": "electric field gradients and quadrupole couplings", "method": {"name": "r²SCAN", "program": "dft", "known_error": "These runs use's own PAW data, which differ from the ground state's."}, "notes": ["The gradients are for atoms at rest. Vzz is the tensor's principal value of largest size. A coupling is the size of eQVzz/h, for the isotope's tabulated quadrupole moment Q (Stone, IAEA, INDC(NDS)-0833, 2021). A site's number counts its element's sites in the structure's order.", "Spin–orbit coupling is left out, which can move the gradients at and beside Ir. In our tests it moved some heavy elements' by next to nothing, and Bi's in Bi₂Se₃ by over half."], "caution": "Some of these results are doubtful; see the notes after them.", "values": {"sites": {"Y": {"Vzz_1e21_V_per_m2": 3.58, "asymmetry": 0.17}, "Ir1": {"Vzz_1e21_V_per_m2": 11.4, "asymmetry": 0.0, "Vzz_axis": "along c", "isotope": "191Ir", "quadrupole_coupling_size_MHz": 224, "highest_NQR_line_MHz": 112}, "Ir2": {"Vzz_1e21_V_per_m2": 11.5, "asymmetry": 0.0, "Vzz_axis": "along c", "isotope": "191Ir", "quadrupole_coupling_size_MHz": 227, "highest_NQR_line_MHz": 114}, "Ir3": {"Vzz_1e21_V_per_m2": 17.4, "asymmetry": 0.09, "Vzz_axis": "at right angles to c", "isotope": "191Ir", "quadrupole_coupling_size_MHz": 344, "highest_NQR_line_MHz": 172}, "Zn": {"Vzz_1e21_V_per_m2": null}, "Si1": {"Vzz_1e21_V_per_m2": -0.76, "asymmetry": 0.0}, "Si2": {"Vzz_1e21_V_per_m2": -2.44, "asymmetry": 0.08}}}, "structure": {"cell": {"a": 4.101, "c": 9.961}, "sites": [["Y", "2g", 0, 0.5, 0.2514], ["Ir", "1a", 0, 0, 0], ["Ir", "1b", 0.5, 0.5, 0], ["Ir", "2g", 0, 0.5, 0.637], ["Zn", "1c", 0.5, 0.5, 0.5], ["Si", "1d", 0, 0, 0.5], ["Si", "2g", 0, 0.5, 0.8719]], "relaxed_in": "r²SCAN", "starting_structure": "a calculated one from the Alexandria database"}, "ground_state": {"method": "r²SCAN", "program": "dft", "energy_above_hull_meV_per_atom": 13, "magnetic_order": "none"}, "notes_on_the_results": {"notes": ["In 10²¹ V/m², Vzz comes out as −0.16 (asymmetry 0.00) at Zn. That isn't given as a value, since it changes much with the k-points.", "By Löwdin's projections in the DFT code, Ir1's d orbitals hold 8.11 electrons, and dxy + dx²−y² − (dxz + dyz)/2 − dz² is −0.21, with z along the axis of Vzz; Ir2's d orbitals hold 8.11 electrons, and dxy + dx²−y² − (dxz + dyz)/2 − dz² is −0.20, with z along the axis of Vzz; Ir3's d orbitals hold 8.29 electrons, and dxy + dx²−y² − (dxz + dyz)/2 − dz² is −0.14, with z along the axis of Vzz. These counts move charge from anions to cations, so they compare only between sites with like neighbours, and to about 0.03 electron. A positive imbalance makes Vzz more positive, but uneven p orbitals, which aren't counted, often outweigh it.", "The gradient at Ir1, Ir2 and Ir3 is less sure than the known error says.", "At Y, Si1 and Si2, a coarser mesh of k-points may change the gradient by up to a quarter, or by 0.04 × 10²¹ V/m² where it is small."]}, "run_times": {"this_property": ["r²SCAN single point with electric field gradients (10 atoms, 2,352 k-points): 83 s on 4 vCPUs (Intel Xeon).", "r²SCAN single point with electric field gradients on a coarser k-mesh as a check (10 atoms, 1,152 k-points): 2.5 min on 4 vCPUs (Intel Xeon).", "r²SCAN single point (10 atoms, 576 k-points): 36 s on 4 vCPUs (AMD EPYC).", "Together these used 18 vCPU-minutes."]}}